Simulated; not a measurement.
{"material": "amorphous Zr₆₆Al₂₁Ta₁₃ oxide", "family": "amorphous high-κ oxides", "design": {"base": "Zr", "second": "Ta", "second_percent": 13, "third": "Al", "third_percent": 21, "fourth": null, "fourth_percent": 0, "nitrogen": 0}, "nominal_atomic_percent": {"Al": 7.09, "O": 66.22, "Ta": 4.39, "Zr": 22.3}, "method": "One cell of this glass, which learned potentials quenched from the melt and DFT then relaxed. One cell's values scatter about the glass's. Springs kept the hot anions from pairing. So fast a quench leaves more disorder than a real glass has, and the composition may really crystallise or unmix. VASP then calculated the cells in r²SCAN+rVV10 at one k-point, without spin. A cell counts as relaxed if no force is over 0.15 eV/Å. A learned potential proposes how the ions follow a strain or a field, and directions in which it slides are pinned. That can leave one cell's modulus a fifth too high. The moduli are Voigt's averages, an upper bound. Neighbours are counted within 1.32 times the cation's usual distance to its three nearest anions, and their means are over the cations. The mean bond length averages each kind of bond's median. The formation energy is from the elements' crystals and molecules, whose runs had their own cutoff and k-meshes, with no correction. The electrons' responses are plain r²SCAN's. The spectrum is of independent electrons on a finer mesh, with the empty bands raised by HSE06's shift. Tauc's line is fitted where α is 30,000 to 200,000 per cm, and no gap is given where it ends well below the cells' lowest transitions. The index is at 633 nm, from ε∞ in a finite field, with that spectrum's dispersion.", "check_against_measurements": {"summary": "Against measurements on dense films and bulk glasses of oxides and oxynitrides, this method's mean error, and its root-mean-square error in a change, were: density 1% low and 5% (45 cases); Young's modulus 18% low and 21% (29 cases); index 1% high and 3% (34 cases); dielectric constant κ 3% low and 37% (76 cases); Tauc gap 13% low and 23% (31 cases, and 1 with no value). Over amorphous materials of all sorts, they were 1% high and 2% for 50 bond lengths, and 1% high and 13% for 53 coordination numbers. No formation energy or thermal conductivity was compared.", "properties": {"density": {"bar": "met", "least_change_taken_as_resolved": "12%"}, "Young's modulus": {"bar": "missed, with an error in a change of 21% (23% among films), against a bar of 11% and 64% for predicting no change", "least_change_taken_as_resolved": "26%"}, "refractive index": {"bar": "missed, with an error in a change of 4.1% among films, against a bar of 3.5% and 19% for predicting no change", "least_change_taken_as_resolved": "7%"}, "dielectric constant κ": {"bar": "missed, with an error in a change of 37% (45% among films), against a bar of 15% and 90% for predicting no change", "least_change_taken_as_resolved": "57%"}, "Tauc gap": {"bar": "missed, with an error in a change of 23%, against a bar of 9% and 39% for predicting no change", "least_change_taken_as_resolved": "26%"}, "mean bond length": {"bar": "missed, with an error in a change of 2.7% among films, against a bar of 2% and 22% for predicting no change", "least_change_taken_as_resolved": "4%"}, "mean coordination number": {"bar": "missed, with an error in a change of 13% (15% among films), against a bar of 10% and 69% for predicting no change", "least_change_taken_as_resolved": "17%"}}}, "known_limit": "In the comparison with measurements, five of nine films with much La or Zr had a calculated κ of 1.6 to 1.8 times the measured one, though two of LaLuO₃ had a third too little. So a rise in κ that comes from adding either may not be real.", "atoms_in_the_cell": {"Al": 7, "O": 69, "Ta": 5, "Zr": 23}, "density_g_per_cm3": 5.771, "youngs_modulus_gpa": 158.492, "mean_coordination": 6.257, "mean_bond_length_angstrom": 2.078, "formation_energy_ev_per_atom": -3.482, "static_dielectric_constant": 19.971, "refractive_index": 2.139, "tauc_gap_ev": 4.976, "bulk_modulus_gpa": 142.171, "shear_modulus_gpa": 60.3, "electronic_dielectric_constant": 4.419, "hse06_gap_between_levels_at_gamma_ev": 4.926, "failures": [], "structure_from_the_learned_potential": {"cubic_cell_side_angstrom": 10.786, "positions_angstrom": {"Al": [[2.777, 4.759, 2.686], [8.754, 0.396, 4.728], [10.658, 1.793, 2.799], [0.053, 0.758, 0.284], [1.801, 9.367, 8.264], [3.23, 6.6, 9.157], [9.758, 7.558, 8.796]], "O": [[0.215, 0.953, 9.296], [1.668, 4.871, 4.089], [7.428, 10.296, 0.075], [8.029, 6.374, 7.457], [3.517, 6.347, 2.657], [2.131, 4.132, 9.632], [3.901, 1.069, 4.387], [1.481, 4.793, 1.512], [8.619, 9.224, 8.214], [6.422, 7.986, 0.625], [7.275, 0.034, 3.8], [10.546, 3.437, 10.125], [5.283, 9.77, 8.792], [4.674, 3.953, 10.695], [10.024, 4.778, 5.209], [4.476, 6.624, 10.36], [1.824, 6.675, 10.239], [10.38, 5.824, 9.002], [1.289, 1.661, 3.987], [4.949, 8.493, 3.02], [3.221, 10.392, 7.356], [7.058, 6.924, 5.173], [2.836, 10.253, 2.786], [6.56, 3.268, 3.397], [4.835, 4.896, 5.265], [5.743, 4.159, 7.86], [1.207, 4.491, 6.968], [6.885, 2.217, 0.724], [3.9, 3.371, 2.626], [8.568, 8.284, 2.156], [6.132, 7.763, 7.766], [1.039, 9.535, 4.303], [9.674, 0.248, 3.058], [2.94, 3.331, 5.566], [10.266, 3.552, 2.858], [5.858, 1.935, 5.991], [10.122, 2.898, 7.243], [5.474, 1.976, 8.862], [6.042, 5.848, 1.934], [3.612, 5.318, 7.994], [0.383, 8.588, 9.19], [6.095, 9.517, 5.911], [2.992, 8.008, 8.139], [5.396, 0.557, 2.242], [8.25, 1.341, 8.953], [3.308, 8.449, 1.094], [10.137, 6.004, 0.944], [1.909, 7.207, 5.303], [3.617, 9.356, 5.154], [10.268, 7.321, 4.102], [8.604, 5.514, 2.974], [8.31, 0.816, 6.455], [2.356, 10.049, 9.835], [1.059, 7.826, 2.198], [10.112, 7.358, 6.967], [9.351, 1.522, 0.917], [9.436, 2.106, 4.58], [7.679, 4.579, 0.5], [0.002, 9.866, 0.876], [8.205, 3.879, 8.611], [8.496, 7.449, 10.079], [1.133, 1.519, 1.454], [7.63, 4.104, 6.07], [4.379, 7.082, 6.193], [1.188, 1.502, 6.598], [0.774, 9.708, 6.836], [3.723, 1.244, 0.271], [9.286, 9.443, 5.23], [3.035, 2.162, 8.409]], "Ta": [[0.312, 8.175, 5.588], [0.673, 5.113, 10.54], [4.803, 7.259, 1.317], [4.572, 8.83, 6.956], [4.252, 3.609, 8.949]], "Zr": [[9.46, 4.932, 7.266], [5.958, 3.859, 1.486], [8.398, 3.872, 4.185], [2.807, 8.327, 3.362], [5.292, 10.256, 3.973], [8.511, 2.966, 10.367], [6.12, 5.855, 6.634], [4.003, 0.49, 9.254], [1.032, 2.753, 8.431], [4.797, 2.946, 4.73], [9.541, 0.286, 7.893], [2.904, 5.387, 5.965], [3.156, 1.281, 2.122], [10.688, 5.554, 2.938], [6.999, 8.838, 9.632], [0.67, 3.165, 5.362], [10.194, 9.07, 2.774], [7.073, 2.447, 7.484], [8.017, 6.589, 1.194], [7.437, 0.549, 1.696], [2.176, 0.229, 5.344], [7.84, 8.253, 6.283], [1.469, 8.597, 0.242]]}}, "structure_relaxed_by_dft": {"cubic_cell_side_angstrom": 10.732, "positions_angstrom": {"Al": [[2.847, 4.827, 2.728], [8.818, 0.405, 4.649], [10.677, 1.868, 2.884], [10.721, 0.698, 0.339], [1.735, 9.291, 8.296], [3.508, 6.704, 9.175], [9.641, 7.486, 8.831]], "O": [[0.176, 0.849, 9.285], [1.704, 4.91, 4.111], [6.868, 10.231, 10.497], [7.836, 6.242, 7.414], [3.566, 6.424, 2.734], [2.157, 4.037, 9.491], [3.838, 1.207, 4.287], [1.568, 4.797, 1.52], [8.479, 9.013, 8.206], [6.588, 8.112, 0.988], [7.404, 0.071, 3.603], [10.499, 3.391, 10.134], [5.182, 9.693, 8.565], [4.793, 4.119, 10.387], [9.949, 4.788, 5.215], [4.873, 7.193, 10.19], [2.074, 6.552, 10.221], [10.315, 5.757, 9.012], [1.396, 1.825, 3.968], [4.989, 8.616, 3.113], [3.053, 10.329, 7.322], [6.957, 6.793, 5.103], [2.629, 10.248, 2.72], [6.524, 3.275, 3.353], [4.701, 5.011, 4.986], [5.377, 3.708, 7.138], [1.24, 4.548, 6.961], [6.722, 2.179, 0.581], [3.922, 3.424, 2.604], [8.736, 8.209, 2.116], [5.978, 7.627, 7.661], [1.108, 9.524, 4.488], [9.927, 0.269, 3.175], [2.961, 3.327, 5.661], [10.216, 3.599, 2.803], [5.929, 1.501, 5.658], [10.049, 2.968, 7.28], [5.438, 1.935, 8.754], [5.984, 5.802, 1.812], [3.888, 5.406, 8.002], [0.366, 8.43, 9.269], [6.139, 9.425, 5.89], [2.954, 7.952, 8.053], [5.291, 0.589, 2.267], [8.177, 1.28, 8.848], [3.346, 8.428, 1.166], [10.2, 6.044, 0.914], [1.874, 7.25, 5.377], [3.696, 9.517, 5.126], [10.256, 7.278, 4.164], [8.619, 5.56, 2.991], [8.372, 0.743, 6.383], [2.384, 9.909, 9.854], [1.125, 7.734, 2.31], [9.988, 7.202, 6.997], [9.113, 1.293, 0.809], [9.47, 2.145, 4.559], [7.738, 4.457, 0.632], [0.081, 9.77, 0.93], [7.921, 3.806, 8.527], [8.301, 7.264, 10.018], [1.048, 1.579, 1.438], [7.557, 3.956, 5.964], [4.297, 7.093, 6.033], [1.116, 1.522, 6.574], [0.512, 9.654, 7.026], [3.698, 1.339, 0.276], [9.233, 9.333, 5.188], [2.97, 2.033, 8.373]], "Ta": [[0.24, 8.156, 5.682], [0.756, 5.074, 10.479], [4.92, 7.425, 1.557], [4.478, 8.817, 6.871], [4.182, 3.527, 8.752]], "Zr": [[9.346, 4.917, 7.235], [5.862, 3.792, 1.441], [8.37, 3.86, 4.086], [2.854, 8.39, 3.453], [5.448, 10.544, 4.176], [8.423, 2.91, 10.268], [5.975, 5.745, 6.525], [3.976, 0.453, 9.259], [0.962, 2.647, 8.439], [4.812, 3.005, 4.857], [9.444, 0.071, 7.908], [2.856, 5.458, 5.947], [3.076, 1.337, 2.145], [10.703, 5.612, 2.927], [6.62, 8.46, 9.621], [0.676, 3.233, 5.4], [10.253, 9.05, 2.848], [7.044, 2.265, 7.318], [8.023, 6.521, 1.235], [7.169, 0.42, 1.432], [2.198, 0.351, 5.328], [7.74, 8.119, 6.246], [1.501, 8.457, 0.329]]}}, "run_times": ["melt and quench on the learned potential PET-MAD-S 1.6 (with VASP's single points, to correct its pressure), 6 runs (98 to 104 atoms): 5,876 to 8,435 s each on 4 vCPUs (AMD EPYC).", "r²SCAN+rVV10 relaxation in VASP, 6 runs (98 to 104 atoms): 246 to 1,014 s each on 16 vCPUs (AMD EPYC, Intel Xeon).", "r²SCAN response to a field in VASP, 4 runs (101 to 104 atoms): 754 to 1,542 s each on 16 vCPUs (AMD EPYC, Intel Xeon).", "r²SCAN+rVV10 force constants in VASP, 4 runs (101 to 104 atoms): 505 to 676 s each on 16 vCPUs (AMD EPYC, Intel Xeon).", "r²SCAN+rVV10 elastic constants in VASP, 6 runs (98 to 104 atoms): 793 to 1,121 s each on 16 vCPUs (AMD EPYC).", "HSE06 levels in VASP, 4 runs (101 to 104 atoms): 171 to 269 s each on 16 vCPUs (AMD EPYC, Intel Xeon).", "r²SCAN optical spectrum in VASP, 4 runs (101 to 104 atoms): 671 to 885 s each on 16 vCPUs (AMD EPYC, Intel Xeon)."]}